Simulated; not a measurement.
{"formula": "KNaLaNbO5", "space_group": "P4/nmm", "property": "point defect", "of": {"defect": "Zr on La's site"}, "method": {"name": "HSE06 supercell at one k-point, with the atoms held where r²SCAN left them after a search in PBEsol, and corrected for its size", "program": "VASP 6.6.1, with our DFT code for the band gap and the permittivities, and pydefect 0.10.1 for the correction"}, "notes": ["Charges from +2 to −1 were calculated, in a supercell of 72 atoms whose images lie 11.6 Å apart. There, at one mean-value k-point, away from Γ, VASP relaxed 13 defect structures with PBEsol, and then, with r²SCAN, the best at each charge that the defect held. A relaxation stops, often at its first step in the second functional, once it is predicted to gain under 4 meV more in the first or 8 meV in the second, and that gain is counted. One that runs out of steps may have up to 50 meV left. The size correction (after Kumagai and Oba) uses a static permittivity of 13.7 to 13.9 by axis.", "VASP then ran HSE06 on four of the defect's structures and on the perfect cell, with the atoms held. Those are the states that were stable in r²SCAN or might become so, with any other spin that lay lowest in PBEsol but that neither of the two could hold, and the hybrid hasn't tested any other charge. The valence-band top is the perfect cell's highest level, moved by r²SCAN's step from its k-point to the true top, and the gap of 5.1 eV is HSE06's by our DFT code.", "Each charge's spin was chosen at a k-point that splits degenerate levels, and in PBEsol unless another came close there, so a higher one may be the true one. Only the nearest neighbours are listed, so longer bonds may be left out.", "The remaining notes are on the crystal's structure and ground state.", "In a wide-gap oxide of Ti, V, Nb, Ta, Mo or W, the gap in r²SCAN is typically 0 to 15% below the measured edge of absorption, by our tests."], "caution": "Some of these results are doubtful; see the notes after them.", "values": {"host_band_gap_eV": 5.07, "stable_charges": [1, 0, -1], "further_charges_may_be_stable": true, "transition_levels": [{"charges": "+1/0", "above_valence_band_eV": 4.46, "below_conduction_band_eV": 0.61}, {"charges": "0/-1", "above_valence_band_eV": 4.83, "below_conduction_band_eV": 0.23}]}, "structure": {"origin_choice": 2, "cell": {"a": 5.796, "c": 8.271}, "sites": [["K", "2a", 0.75, 0.25, 0], ["Na", "2c", 0.25, 0.25, 0.2413], ["La", "2b", 0.75, 0.25, 0.5], ["Nb", "2c", 0.25, 0.25, 0.747], ["O", "2c", 0.25, 0.25, 0.9686], ["O", "8j", 0.0216, 0.0216, 0.6762]], "relaxed_in": "r²SCAN", "starting_structure": "a measured one from the Crystallography Open Database"}, "ground_state": {"method": "r²SCAN", "program": "our DFT code", "energy_above_hull_meV_per_atom": 0, "magnetic_order": "none"}, "notes_on_the_results": {"notes": ["A charge of +2 isn't counted, since in r²SCAN the last carrier at +2 lies on the host, and is repelled by the defect.", "As the Fermi level rises through the gap, the defect's charge seems to go from +2 to +1, then 0, then −1. (+2/+1) isn't settled, and came out 0.01 eV above the valence-band top and 5.06 eV below the conduction-band bottom. (+1/0) lies 4.46 eV above the valence-band top and 0.61 eV below the conduction-band bottom. (0/−1) lies 4.83 eV above the valence-band top and 0.23 eV below the conduction-band bottom.", "Counting from the valence-band top, the study from r²SCAN's energies, in the same gap, has (+2/+1) at 0.42 eV; (+1/0) at 4.40 eV; (0/−1) at 4.73 eV. Not all of that study's levels are settled.", "At a charge of +1, it has 8 O at 2.27 to 2.35 Å, where La had 8 O at 2.52 Å. At a charge of 0, with one unpaired electron and 59% of the atoms' spin on one Nb and one Zr, it has 6 O at 2.12 to 2.22 Å, where La had 8 O at 2.52 Å (of which 2 O are now 3.44 to 3.47 Å away), and lies 0.6 Å off the site. At a charge of +2, with one unpaired electron and 80% of the atoms' spin on eight O, it has 8 O at 2.24 to 2.32 Å, where La had 8 O at 2.52 Å. At a charge of −1, it has 6 O at 2.12 to 2.29 Å, where La had 8 O at 2.52 Å (of which 2 O are now 3.58 to 3.61 Å away), and lies 0.7 Å off the site.", "Where Zr has a partly filled d or f shell, its levels are less sure, since its structures and spins come from semilocal functionals, and a hybrid too can misplace such a shell. Much of the conduction-band bottom lies on La, whose 4f levels r²SCAN misplaces, so the defect's levels are less sure than usual. That near the valence-band top, and at so high a charge, (+2/+1) may not lie in the gap at all, given the error of the correction for the cell's size. Not every starting structure settled in the search for a distortion that traps an electron at a charge of +1, so a lower state at a charge of 0 may have been missed.", "In the study in r²SCAN, the last electron at a charge of −1 is bound hardly more deeply, if at all, than one that traps itself in the perfect crystal, which gains 0.66 eV with its self-interaction avoided. So it may belong or pass to the host, and that charge may not be stable. In such a compound of Nb, HSE06's gap may be too wide as well as too narrow, and the levels' depths err with it."], "on_the_method": {"known_error": "Twenty donors' levels were 0.13 eV from measured ones on average, but the eight deeper than 0.1 eV were 0.3 off and the worst 1.2."}}, "run_times": {"this_property": ["Our DFT code, r²SCAN single point (18 atoms, 36 k-points): 7 s on 4 vCPUs (Intel Xeon 6975P-C).", "Our DFT code, HSE06 single point (18 atoms, 32 k-points): 42 s on 16 vCPUs (AMD EPYC).", "Our DFT code, r²SCAN single point with band energies (18 atoms, 64 k-points, bands at 4 k-points): 12 s on 4 vCPUs (AMD EPYC).", "Our DFT code, r²SCAN DFPT Γ-point phonons, permittivity and Born charges with their ground state (18 atoms, 36 k-points, further k-points of its own for the field's response): 37 s on 16 vCPUs (AMD EPYC).", "pydefect, finite-size charge corrections, 24 runs: 2 to 3 s each on 4 vCPUs (AMD EPYC), summing to 58 s.", "Its runs, timed or not, include those on the perfect crystal, and the semilocal search for the defect's structures."]}}